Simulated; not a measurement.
{"material": "amorphous Ge₃₁Sb₁₁Te₅₈", "family": "selector and phase-change alloys", "design": {"base": "Te", "second": "Sb", "second_percent": 11, "third": "Ge", "third_percent": 31, "fourth": null, "fourth_percent": 0}, "nominal_atomic_percent": {"Ge": 31.0, "Sb": 11.0, "Te": 58.0}, "method": "One cell of this glass, which learned potentials quenched from the melt and DFT then relaxed. One cell's values scatter about the glass's. The melts were cooled under a load, which was chosen to bring six trial glasses near their measured densities. So fast a quench leaves more disorder than a real glass has, and the composition may really crystallise or unmix. The cells were relaxed in r²SCAN+rVV10 at one k-point, without spin, first by VASP and then more tightly by our DFT code, which moved this cell's atoms by up to 0.06 Å. The density, the neighbours, the spectrum and HSE06's levels are our DFT code's, of the cells as it left them. The moduli, the formation energy and any dielectric constant are VASP's, of the cells as VASP had left them. A cell counts as relaxed if no force is over 0.15 eV/Å. A learned potential proposes how the ions follow a strain or a field, and directions in which it slides are pinned. That can leave one cell's modulus a fifth too high. The moduli are Voigt's averages, an upper bound. Neighbours are counted within 0.4 Å of the sum of their covalent radii but not across four-membered rings, and their means are over the atoms. The mean bond length averages each kind of bond's median. The formation energy is from the elements' crystals and molecules, whose runs had their own cutoff and k-meshes, with no correction. The electrons' responses are plain r²SCAN's. The spectrum is our DFT code's, of independent electrons on a 2×2×2 mesh, with the empty bands raised by HSE06's shift. Tauc's line is fitted where α is 100,000 to 400,000 per cm. The index is at 1550 nm, from that spectrum alone. The index leaves out the defects' absorption, below the Tauc gap or under 0.25 eV in r²SCAN. A nearly gapless cell's index can be a fifth from the others'. In plain r²SCAN this cell's gap is 0.28 eV at Γ, but 0.01 eV on the spectrum's mesh, so a gap at Γ overstates its band gap.", "check_against_measurements": {"summary": "Against measurements on chalcogenide films and glasses, this method's mean error, and its root-mean-square error in a change, were: density 3% low and 4% (32 cases, and 1 with no value); Young's modulus 14% low and 20% (32 cases); index 7% high and 11% (18 cases); dielectric constant κ 4% high and 24% (8 cases, and 2 with no value); Tauc gap 22% low and 29% (27 cases). Over amorphous materials of all sorts, they were 1% high and 2% for 50 bond lengths, and 1% high and 13% for 53 coordination numbers. Between like materials the Tauc gap did no better than predicting no change. There were too few cases to judge dielectric constant κ. No formation energy or thermal conductivity was compared. The check didn't have our DFT code's relaxation, spectra and levels, so the errors with those are untested.", "properties": {"density": {"bar": "met", "least_change_taken_as_resolved": "10%"}, "Young's modulus": {"bar": "missed, with an error in a change of 20%, against a bar of 13% and 44% for predicting no change", "least_change_taken_as_resolved": "22%"}, "refractive index": {"bar": "missed, with an error in a change of 11%, against a bar of 3.5% and 22% for predicting no change", "least_change_taken_as_resolved": "13%"}, "mean bond length": {"bar": "missed, with an error in a change of 2.7% among films, against a bar of 2% and 22% for predicting no change", "least_change_taken_as_resolved": "4%"}, "mean coordination number": {"bar": "missed, with an error in a change of 13% (15% among films), against a bar of 10% and 69% for predicting no change", "least_change_taken_as_resolved": "17%"}}, "failed": {"Tauc gap, between like materials": "an error in a change of 29%, against a bar of 9% and 24% for predicting no change"}}, "atoms_in_the_cell": {"Ge": 30, "Sb": 10, "Te": 56}, "density_g_per_cm3": 5.666, "youngs_modulus_gpa": null, "mean_coordination": 2.833, "mean_bond_length_angstrom": 2.758, "formation_energy_ev_per_atom": 0.035, "refractive_index": 4.834, "tauc_gap_ev": 0.517, "bulk_modulus_gpa": null, "shear_modulus_gpa": null, "hse06_gap_between_levels_at_gamma_ev": 0.369, "failures": ["It gave no response to a field. As VASP had left it, its gap in r²SCAN is under 0.25 eV, which is too narrow for a finite field."], "structure_from_the_learned_potential": {"cubic_cell_side_angstrom": 14.465, "positions_angstrom": {"Ge": [[10.334, 7.944, 0.021], [0.862, 11.005, 3.595], [11.46, 0.983, 11.59], [14.409, 10.178, 14.077], [10.346, 13.228, 11.209], [7.311, 11.662, 4.469], [14.335, 12.69, 11.255], [9.293, 11.38, 2.897], [11.358, 8.129, 3.479], [0.041, 6.866, 1.077], [11.549, 12.263, 3.675], [12.176, 6.19, 7.24], [0.595, 14.049, 0.808], [8.247, 0.52, 3.434], [14.454, 4.749, 7.097], [2.322, 7.246, 6.432], [3.579, 5.891, 13.36], [13.948, 10.044, 5.526], [0.464, 10.136, 7.791], [11.063, 0.503, 0.641], [5.3, 5.761, 3.906], [3.55, 12.727, 12.833], [9.112, 10.921, 8.365], [4.176, 9.995, 5.282], [6.506, 8.391, 12.569], [12.536, 13.455, 8.009], [3.48, 4.997, 2.192], [7.057, 11.733, 11.746], [12.11, 1.045, 2.932], [8.376, 6.402, 6.568]], "Sb": [[1.245, 1.67, 4.737], [3.699, 1.979, 13.687], [2.688, 0.901, 9.744], [4.277, 3.778, 7.174], [4.203, 13.276, 2.718], [6.569, 0.602, 10.561], [9.614, 3.431, 8.76], [9.67, 7.313, 10.344], [11.06, 4.469, 12.818], [1.444, 7.66, 10.404]], "Te": [[2.039, 4.478, 5.233], [6.928, 10.633, 6.833], [2.723, 12.537, 5.078], [10.3, 4.589, 5.952], [5.547, 10.406, 2.991], [4.506, 2.786, 10.989], [12.081, 8.949, 12.743], [11.641, 11.228, 6.129], [5.567, 14.387, 13.983], [5.386, 4.515, 0.178], [1.517, 4.339, 12.775], [9.441, 11.596, 13.064], [13.471, 8.456, 9.167], [7.577, 2.781, 2.36], [2.891, 9.287, 8.327], [8.49, 9.609, 0.885], [6.896, 2.09, 8.123], [6.218, 3.598, 5.096], [0.687, 12.704, 8.313], [13.36, 3.266, 3.648], [2.925, 7.441, 0.865], [5.035, 7.168, 6.14], [13.373, 1.376, 9.758], [1.579, 0.312, 12.573], [3.065, 1.562, 2.497], [6.381, 14.112, 4.982], [1.512, 4.919, 9.245], [13.989, 13.74, 3.623], [13.094, 12.56, 13.992], [5.438, 10.651, 13.577], [9.286, 2.479, 11.694], [8.798, 8.178, 4.362], [8.553, 13.429, 1.396], [13.316, 2.289, 7.05], [3.517, 1.091, 6.882], [4.576, 6.968, 11.248], [7.314, 6.665, 2.49], [12.927, 2.05, 13.553], [11.806, 5.199, 10.089], [7.257, 9.444, 10.141], [13.857, 6.677, 12.871], [11.429, 6.242, 1.691], [0.491, 4.128, 1.019], [12.489, 10.131, 2.236], [8.723, 6.311, 13.175], [12.034, 11.657, 10.031], [10.04, 2.973, 1.105], [4.518, 13.18, 9.88], [7.73, 5.401, 9.443], [2.216, 8.592, 4.014], [13.337, 7.443, 5.075], [2.296, 11.933, 0.898], [8.897, 13.71, 9.081], [10.382, 0.672, 4.91], [1.455, 10.559, 11.804], [10.175, 8.166, 7.594]]}}, "structure_relaxed_by_dft": {"cubic_cell_side_angstrom": 14.564, "positions_angstrom": {"Ge": [[10.187, 7.839, 14.471], [0.83, 11.035, 3.543], [11.623, 0.9, 11.732], [0.329, 10.45, 14.182], [10.504, 13.233, 11.411], [7.454, 11.724, 4.676], [14.423, 12.918, 11.415], [9.309, 11.356, 2.944], [11.389, 8.127, 3.427], [0.185, 7.453, 0.774], [11.596, 12.164, 3.698], [12.295, 6.264, 7.497], [0.47, 14.183, 0.795], [8.038, 0.442, 3.381], [0.749, 5.555, 6.853], [2.535, 7.351, 6.414], [3.641, 6.096, 13.134], [14.03, 10.007, 5.495], [0.426, 10.191, 7.776], [10.8, 0.787, 0.699], [5.279, 5.571, 4.112], [3.532, 12.782, 12.981], [9.331, 10.969, 8.521], [4.159, 10.127, 5.37], [6.611, 8.392, 12.68], [12.585, 13.591, 8.09], [3.422, 6.154, 1.985], [7.16, 11.757, 11.811], [11.897, 0.96, 3.005], [8.413, 6.268, 6.694]], "Sb": [[1.212, 1.764, 5.05], [3.674, 1.971, 14.163], [2.616, 0.961, 9.856], [5.117, 3.584, 7.694], [4.375, 13.357, 2.779], [6.442, 0.575, 10.766], [9.881, 3.351, 8.903], [9.769, 7.151, 10.462], [10.877, 4.28, 13.103], [1.486, 7.644, 10.486]], "Te": [[2.279, 4.422, 4.974], [7.119, 10.598, 7.014], [2.658, 12.625, 4.955], [10.438, 4.555, 6.222], [5.684, 10.419, 3.197], [4.496, 2.759, 10.982], [11.828, 8.951, 12.714], [11.69, 11.058, 6.119], [5.514, 14.439, 14.069], [5.254, 4.971, 0.293], [1.508, 4.5, 12.836], [9.481, 11.617, 13.235], [13.631, 8.582, 9.324], [7.089, 2.389, 1.899], [2.849, 9.26, 8.309], [8.419, 9.515, 0.84], [7.168, 1.674, 8.179], [6.778, 3.785, 5.392], [0.667, 12.758, 8.256], [13.286, 3.133, 3.709], [2.807, 8.121, 14.558], [5.163, 7.237, 6.216], [13.178, 1.326, 9.677], [1.654, 0.396, 12.802], [3.35, 1.537, 2.514], [6.202, 14.123, 5.025], [1.65, 4.992, 9.374], [13.842, 13.774, 3.607], [13.196, 12.616, 14.023], [5.447, 10.698, 13.6], [9.313, 2.251, 11.953], [8.855, 8.027, 4.384], [8.472, 13.348, 1.438], [13.349, 2.537, 6.464], [3.518, 1.279, 7.017], [4.839, 7.021, 11.048], [7.275, 6.568, 2.574], [12.965, 1.948, 13.765], [11.912, 5.006, 10.338], [7.556, 9.442, 10.262], [13.791, 6.868, 12.823], [11.604, 6.334, 1.53], [1.102, 4.749, 1.092], [12.476, 10.161, 2.13], [8.595, 6.129, 13.21], [12.237, 11.769, 10.15], [9.712, 3.198, 1.468], [4.404, 13.279, 9.988], [7.829, 5.223, 9.487], [2.281, 8.626, 4.035], [13.356, 7.402, 5.07], [2.269, 12.037, 0.902], [8.973, 13.608, 9.308], [10.105, 0.742, 4.946], [1.542, 10.835, 11.783], [10.309, 8.102, 7.757]]}}, "structure_as_vasp_had_left_it": {"cubic_cell_side_angstrom": 14.572, "positions_angstrom": {"Ge": [[10.192, 7.847, 14.483], [0.826, 11.057, 3.533], [11.638, 0.909, 11.724], [0.312, 10.46, 14.176], [10.516, 13.247, 11.407], [7.443, 11.718, 4.659], [14.449, 12.915, 11.36], [9.312, 11.368, 2.935], [11.395, 8.129, 3.431], [0.188, 7.469, 0.782], [11.6, 12.163, 3.707], [12.306, 6.25, 7.509], [0.474, 14.2, 0.777], [8.04, 0.447, 3.39], [0.741, 5.561, 6.875], [2.53, 7.35, 6.42], [3.642, 6.101, 13.144], [14.039, 10.006, 5.491], [0.43, 10.189, 7.779], [10.806, 0.758, 0.684], [5.271, 5.55, 4.112], [3.544, 12.792, 12.978], [9.346, 10.966, 8.507], [4.157, 10.129, 5.377], [6.617, 8.398, 12.69], [12.583, 13.582, 8.076], [3.444, 6.18, 1.989], [7.166, 11.781, 11.817], [11.897, 0.942, 3.001], [8.412, 6.278, 6.701]], "Sb": [[1.173, 1.75, 5.025], [3.664, 1.988, 14.161], [2.638, 0.981, 9.838], [5.139, 3.604, 7.729], [4.362, 13.368, 2.774], [6.461, 0.561, 10.793], [9.872, 3.35, 8.911], [9.781, 7.158, 10.486], [10.889, 4.283, 13.118], [1.491, 7.652, 10.51]], "Te": [[2.249, 4.422, 4.975], [7.123, 10.589, 7.0], [2.659, 12.632, 4.969], [10.439, 4.561, 6.222], [5.664, 10.419, 3.185], [4.52, 2.763, 11.005], [11.831, 8.953, 12.715], [11.686, 11.05, 6.129], [5.517, 14.459, 14.092], [5.263, 4.966, 0.291], [1.502, 4.505, 12.86], [9.494, 11.64, 13.243], [13.641, 8.582, 9.332], [7.093, 2.405, 1.913], [2.858, 9.261, 8.318], [8.417, 9.533, 0.84], [7.181, 1.671, 8.197], [6.788, 3.781, 5.405], [0.669, 12.761, 8.279], [13.291, 3.119, 3.708], [2.812, 8.138, 14.558], [5.159, 7.226, 6.215], [13.195, 1.324, 9.66], [1.651, 0.394, 12.804], [3.328, 1.543, 2.516], [6.204, 14.123, 5.031], [1.644, 4.981, 9.402], [13.851, 13.774, 3.626], [13.199, 12.633, 14.014], [5.464, 10.716, 13.618], [9.318, 2.253, 11.956], [8.855, 8.043, 4.381], [8.485, 13.376, 1.428], [13.318, 2.495, 6.477], [3.525, 1.309, 7.019], [4.84, 7.027, 11.052], [7.273, 6.567, 2.571], [12.986, 1.97, 13.752], [11.919, 5.012, 10.35], [7.567, 9.457, 10.273], [13.805, 6.864, 12.833], [11.612, 6.332, 1.532], [1.119, 4.765, 1.127], [12.493, 10.161, 2.13], [8.593, 6.137, 13.226], [12.231, 11.759, 10.146], [9.726, 3.182, 1.466], [4.414, 13.286, 9.989], [7.824, 5.234, 9.497], [2.269, 8.627, 4.039], [13.361, 7.395, 5.076], [2.265, 12.044, 0.902], [8.986, 13.619, 9.296], [10.113, 0.736, 4.956], [1.553, 10.829, 11.781], [10.321, 8.105, 7.775]]}}, "notes_on_the_results": {"why_null": "Values of youngs_modulus_gpa, bulk_modulus_gpa and shear_modulus_gpa that aren't known to be sound are left out."}, "run_times": ["melt and quench on a learned NEP in LAMMPS, and an anneal on PET-MAD-S 1.6, 6 runs (96 to 104 atoms): 940 to 1,360 s each on 4 vCPUs (AMD EPYC).", "r²SCAN+rVV10 relaxation in our DFT code, 6 runs (96 to 104 atoms): 97 to 250 s each on 8 vCPUs (AMD EPYC, Intel Xeon).", "r²SCAN optical spectrum and HSE06 levels in our DFT code, 6 runs (96 to 104 atoms): 106 to 151 s each on 16 vCPUs (AMD EPYC)."]}